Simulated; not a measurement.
{"step": "CH2CC* → CHCC* + H*", "face": "NiAl(110)", "about": "Part of a network of reactions for the thermal atomic layer deposition of NiAl on itself. The slab was cut from the crystal at rev-vdW-DF2's lattice (a = 2.881 Å), and is 6.2 Å thick, with its lowest 50% of atoms held and Al and Ni outermost. In rev-vdW-DF2 it had the lowest surface energy of 8 endings of 5 low-index faces that aren't polar, each in its smallest cell, at chemical potentials midway between those of the film's equilibria with its two neighbouring solids. In rev-vdW-DF2's tests of this slab with Cl, CO and an adatom, a finer k-mesh than the energies' moved an energy of adsorption by up to 0.02 eV (1.2%), a wider cell (where the site was the same) by 0.01 eV (1.1%), and more held layers by 0.04 eV (2.9%), where the percentages are of those energies' mean size.", "method": "Plane-wave PAW DFT in our DFT code. rev-vdW-DF2 made the structures and vibrations, from starts that learned potentials proposed, and r²SCAN+rVV10, optB88-vdW and RPBE are single points on those structures. optB88-vdW is close kin to rev-vdW-DF2, so their agreement shows little, and RPBE has no dispersion, so it binds large fragments too weakly. A star marks what is adsorbed. Each fragment is alone in its cell on a clean face, where a film that grows is crowded and rough. Energies are electronic, with no zero-point energy unless they say so. The slab is Al32Ni32, with its lowest 32 atoms held, in a cell of 0.94 nm² by 22.5 Å, with a dipole correction. Its k-mesh is 2×2 shifted for structures and 3×3 for energies, which are extrapolated from a Gaussian smearing of 0.2 eV. Each energy had a search for lower electronic states. rev-vdW-DF2's also tested for a magnet, and the other methods have spin only where it found one. Wavenumbers are with the slab held still, so by the reduced mass the stretch of a bond to one of its atoms is too low, by up to about half where that atom is much the lighter. Reactants and products are each at their lowest found, and apart, from runs that aren't among those timed here. Atoms count as bonded within 1.22 times the sum of their covalent radii plus 0.1 Å, and hollows of different stacking aren't told apart.", "search": "The learned potential PET-MAD began 18 scans and 40 guesses with the bonds half made, and refined the lowest, which it also tried at 24 other places. Another learned potential climbed from 32 copies of the lowest tops. DFT tried 3 of the lowest paths, and a lower one may exist. Moves between sites and conformers are taken to be faster than the step. One calculator jumped between all these structures, which is the likely cause of any warning on its trajectory's energy.", "known_errors": ["Against 15 barriers of small molecules on Ru, Rh, Ir and NiAl, derived from measurements (three are those of functionals that match molecular beams, one of them RPBE), the mean absolute error was 0.41 eV (46% of the mean size) in rev-vdW-DF2, 0.50 (55%) in r²SCAN+rVV10, 0.35 (39%) in optB88-vdW and 0.16 (18%) in RPBE. On average rev-vdW-DF2 put the 7 from the gas 0.56 eV (77%) too low, the 5 splittings on the surface 0.29 eV (31%) too low and the 3 recombinations 0.28 eV (22%) too high. In rev-vdW-DF2, 29 differences between them of over 0.2 eV (0.87 on average) were 58% off, and 86% had the right sign. So rev-vdW-DF2 missed our pass mark (0.2 eV and 25%, with differences under 50% off and 85% right in sign). RPBE met it. Trends between faces are barely tested. No measured case had a halogen, a precursor or a large ligand, or was on Mo or a silicide.", "A random 162 steps were searched again on PET-MAD alone, about three times as hard and from another seed. In rev-vdW-DF2 its top was over 0.1 eV lower (about 14% of a typical barrier) in 24, and that much higher in 11. Only 10 of the lower ones were converged saddles that lead to the products, and those were at most 0.5 eV lower.", "As a test of the program alone, VASP made r²SCAN+rVV10 single points on the same structures for 1099 steps of smaller fragments without spin. Its barriers differed from our DFT code's by a mean 0.004 eV (0.6% of their mean size), and by at most 0.03."], "outcome": "The top is a saddle that was converged on DFT's forces, with a negative curvature along its mode. DFT relaxations from its two sides gave the structures before and after it. Those could stop at 0.05 eV/Å, so either may be a shelf and no true minimum.", "top_above_the_reactants_eV": {"rev-vdW-DF2": 1.28, "r²SCAN+rVV10": 1.26, "optB88-vdW": 1.3, "RPBE": 1.37, "range": "0.11 eV, 8% of their mean size (0.04 eV without RPBE)"}, "reaction_energy_eV": {"rev-vdW-DF2": 0.43, "r²SCAN+rVV10": 0.28, "optB88-vdW": 0.49, "RPBE": 0.54, "range": "0.26 eV, 60% of their mean size (0.21 eV without RPBE)", "signs": "agree"}, "rates": {"about": "By transition-state theory, at kT/h over the highest in free energy of the top and the two sides, with no tunnelling, diffusion or count of equivalent paths. Where two fragments meet, a constant is per site, and is to be multiplied by both coverages. The adsorbate's atoms vibrate harmonically on a rigid slab, with imaginary modes and those under 50 cm⁻¹ raised to that, which understates the entropy of what is loosely bound.", "°C": [200, 300, 400], "forward": {"rev-vdW-DF2_zero_point_change_to_the_top_eV": -0.16, "rev-vdW-DF2_prefactor_over_the_top_at_300_°C_per_s": "8.1e+12", "log10_rate_constant_per_s": {"rev-vdW-DF2": [0.9, 3.1, 4.6], "r²SCAN+rVV10": [1.1, 3.2, 4.7], "optB88-vdW": [0.6, 2.8, 4.4], "RPBE": [-0.1, 2.2, 3.9], "range": [1.2, 1.0, 0.8], "range_without_RPBE": [0.5, 0.4, 0.3]}}, "backward": {"rev-vdW-DF2_zero_point_change_to_the_top_eV": -0.01, "rev-vdW-DF2_prefactor_over_the_top_at_300_°C_per_s": "8.9e+12", "log10_rate_constant_per_s": {"rev-vdW-DF2": [4.0, 5.6, 6.7], "r²SCAN+rVV10": [2.6, 4.4, 5.7], "optB88-vdW": [4.4, 5.9, 7.0], "RPBE": [4.2, 5.8, 6.9], "range": [1.8, 1.5, 1.3], "range_without_RPBE": [1.8, 1.5, 1.3]}}}, "in_rev-vdW-DF2": {"apart": {"CH2CC*": "C to 1 Al and 2 Ni; C to 1 Al and 1 Ni; C to 1 Al", "CHCC*": "C to 2 Al and 2 Ni; C to 1 Al and 1 Ni (×2)", "H*": "H to 1 Al and 2 Ni"}, "along_the_path": {"before": {"eV_against_the_top_on_the_structures_mesh": -0.77, "parting_C3–H4_Å": 1.1, "bonded": "C to 2 Al and 1 Ni; C to 1 Al and 1 Ni; C to 1 Ni"}, "top": {"eV_against_the_top_on_the_structures_mesh": 0.0, "parting_C3–H4_Å": 1.65, "bonded": "C to 2 Al and 1 Ni; C to 1 Al and 1 Ni (×2); H to 1 Ni"}, "after": {"eV_against_the_top_on_the_structures_mesh": -0.65, "parting_C3–H4_Å": 2.85, "bonded": "C to 2 Al and 1 Ni; C to 1 Al and 1 Ni (×2); H to 1 Al and 2 Ni"}}, "at_the_top": {"bonds_to_the_slab_Å": {"C1–Al(s)": [2.03, 2.15], "C1–Ni(s)": [2.06], "C2–Ni(s)": [2.08], "C2–Al(s)": [2.38], "C3–Ni(s)": [2.07], "C3–Al(s)": [2.08], "H4–Ni(s)": [1.5]}, "own_bonds_Å": {"C1–C2": 1.3, "C2–C3": 1.41, "C3–H5": 1.1}, "bader_charge_e": -1.91, "bader_charges_e": {"C1": -0.87, "C2": -0.49, "C3": -0.57, "H4": -0.05, "H5": 0.07}, "work_function_eV": {"clean": 4.89, "with_it": 4.63}, "d_band_centre_of_the_bonded_atoms_when_clean_eV": -1.53, "largest_move_of_a_slab_atom_Å": 0.34, "wavenumbers_cm-1": "841i 244 268 300 318 341 419 490 524 820 976 1103 1720 1863 2988", "structure_Å": "C1 0.00 0.00 1.31; C2 1.28 0.19 1.43; C3 2.64 0.52 1.53; H4 2.83 2.16 1.45; H5 3.08 0.58 2.54; Al(s) 0.13 1.68 -0.03; Al(s) -1.51 -0.69 0.15; Ni(s) 0.93 -1.02 -0.22; Al(s) 3.55 -0.68 0.10; Ni(s) 2.86 1.87 -0.02"}}, "run_times": ["a search for a fragment's poses with the learned potential PET-MAD (69 atoms): 415 s on 16 vCPUs (Intel Xeon).", "a search for a step's saddles with the learned potential PET-MAD (69 atoms): 601 s on 16 vCPUs (AMD EPYC).", "rev-vdW-DF2 search for a saddle and its ends in our DFT code, with the learned potential PET-MAD choosing the steps (69 atoms): 616 s on 16 vCPUs (AMD EPYC).", "rev-vdW-DF2 relaxation of a slab in our DFT code (64 atoms): 23 s on 16 vCPUs (AMD EPYC).", "rev-vdW-DF2 single point on a slab in our DFT code, with a search for lower electronic states, 3 runs (64 to 69 atoms): 11 to 194 s each on 16 vCPUs (AMD EPYC).", "r²SCAN+rVV10 single point on a slab in our DFT code, with a search for lower electronic states, 2 runs (64 to 69 atoms): 71 to 83 s each on 16 vCPUs (AMD EPYC).", "optB88-vdW single point on a slab in our DFT code, with a search for lower electronic states, 2 runs (64 to 69 atoms): 18 to 27 s each on 16 vCPUs (AMD EPYC).", "RPBE single point on a slab in our DFT code, with a search for lower electronic states, 2 runs (64 to 69 atoms): 17 to 24 s each on 16 vCPUs (AMD EPYC).", "searches for saddles and their ends with a learned potential, and not DFT (69 atoms): 14 s on one shared H100.", "rev-vdW-DF2 force constants of an adsorbate by finite differences in our DFT code (69 atoms): 290 s on 16 vCPUs (AMD EPYC)."]}